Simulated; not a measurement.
{"formula": "Ca5(BO3)3F", "space_group": "Cm", "property": "point defect", "of": {"defect": "O vacancy", "site": ["O", "4b", 0.4321, 0.2282, 0.2368]}, "method": {"name": "HSE06 supercell at one k-point, with the atoms held where r²SCAN left them after a search in PBEsol, and corrected for its size", "program": "VASP 6.6.1, with our DFT code for the band gap and the permittivities, and pydefect 0.10.1 for the correction", "known_error": "Seven anion vacancies' levels were 0.5 eV from measured ones on average."}, "notes": ["Charges from +2 to 0 were calculated, in a supercell of 72 atoms whose images lie 9.7 Å apart. There, at one mean-value k-point, away from Γ, VASP relaxed seven defect structures with PBEsol, and then, with r²SCAN, the best at each charge that the defect held. A relaxation stops, often at its first step in the second functional, once it is predicted to gain under 4 meV more in the first or 8 meV in the second, and that gain is counted. One that runs out of steps may have up to 50 meV left. The size correction (after Kumagai and Oba) uses a static permittivity of 7.2 to 14.9 by axis. Of three sites it is on the one that is lowest at a charge of +2, by 0.20 and 0.27 eV in PBEsol. Its other charges were started only there, and on another site its levels may differ. Of the five sites that O has, only three were calculated.", "The remaining notes are on the crystal's structure and ground state.", "The gap in r²SCAN is typically 20 to 30% too narrow, by our tests."], "caution": "Some of these results are doubtful; see the notes after them.", "structure": {"cell": {"a": 8.122, "b": 16.041, "c": 3.534, "beta": 100.77}, "sites": [["Ca", "2a", 0, 0, 0], ["Ca", "4b", 0.112, 0.3824, 0.2933], ["Ca", "4b", 0.235, 0.1783, 0.6357], ["B", "2a", 0.3542, 0, 0.6758], ["B", "4b", 0.4194, 0.304, 0.0495], ["O", "2a", 0.1822, 0, 0.5869], ["O", "4b", 0.0569, 0.1453, 0.06], ["O", "4b", 0.2639, 0.3272, 0.8476], ["O", "4b", 0.4321, 0.2282, 0.2368], ["O", "4b", 0.4413, 0.0742, 0.7212], ["F", "2a", 0.7952, 0, 0.3928]], "relaxed_in": "r²SCAN", "starting_structure": "a measured one from the Crystallography Open Database"}, "values": {"host_band_gap_eV": 6.04, "stable_charges": [2, 1, 0], "further_charges_may_be_stable": true, "transition_levels": [{"charges": "+2/+1", "above_valence_band_eV": 3.07, "below_conduction_band_eV": 2.97}, {"charges": "+1/0", "above_valence_band_eV": 3.43, "below_conduction_band_eV": 2.61}]}, "ground_state": {"method": "r²SCAN", "program": "our DFT code", "energy_above_hull_meV_per_atom": 4, "magnetic_order": "none"}, "notes_on_the_results": {"notes": ["VASP then ran HSE06 on three of the defect's structures and on the perfect cell, with the atoms held. Those are the states that were stable in r²SCAN or might become so, and the hybrid hasn't tested any other charge. The valence-band top is the perfect cell's highest level, moved by r²SCAN's step from its k-point to the true top, and the gap of 6.0 eV is HSE06's by our DFT code.", "As the Fermi level rises through the gap, the defect's charge goes from +2 to +1, then 0. (+2/+1) lies 3.07 eV above the valence-band top and 2.97 eV below the conduction-band bottom. (+1/0) lies 3.43 eV above the valence-band top and 2.61 eV below the conduction-band bottom. No negative state was found to be stable in the gap.", "Counting from the valence-band top, the study from r²SCAN's energies, in the same gap, has (+2/+1) at 2.94 eV; (+1/0) at 3.47 eV.", "At a charge of +2, its nearest B (at first 1.38 Å away) moves about 0.4 Å outwards. At a charge of +1, with one unpaired electron and 81% of the atoms' spin on one B and two O, one O atom nearby moves 2.1 Å, into the empty site (so that the vacancy is then on that atom's site), and then has 1 B at 1.32 Å. At a charge of 0, its nearest B (at first 1.38 Å away) moves about 0.2 Å inwards.", "No run was made at a negative charge, since the search stops where PBEsol shows no level of the defect's own for more electrons, so such a state isn't ruled out.", "At a charge of +1 the vacancy has moved from the site that is named to a neighbouring one, which may be of another kind. Only the nearest neighbours are listed, so longer bonds may be left out.", "HSE06 often makes so wide a gap too narrow, by a few tenths of an eV or, in the widest, by over 2 eV, so levels may lie further from one edge or both than is given, and one just inside the true gap may be missed."]}, "run_times": {"this_property": ["Our DFT code, r²SCAN single point (18 atoms, 48 k-points): 20 s on 4 vCPUs (Intel Xeon).", "Our DFT code, HSE06 single point with band energies (18 atoms, 24 k-points, bands at 1 k-point): 33 s on 16 vCPUs (AMD EPYC).", "Our DFT code, r²SCAN single point with band energies (18 atoms, 81 k-points, bands at 4 k-points): 35 s on 4 vCPUs (Intel Xeon).", "Our DFT code, r²SCAN DFPT Γ-point phonons, permittivity and Born charges with their ground state (18 atoms, 48 k-points, further k-points of its own for the field's response): 5 s on one H100 GPU.", "pydefect, finite-size charge corrections, 10 runs: 2 to 4 s each on 4 vCPUs, summing to 26 s.", "Its runs, timed or not, include those on the perfect crystal, and the semilocal search for the defect's structures."]}}